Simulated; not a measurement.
{"formula": "ScHfAg4", "space_group": "P4/mmm", "property": "Bader charges", "method": {"name": "r²SCAN, with Bader's analysis of the density", "program": "our DFT code", "known_error": "In our tests on over 100 crystals, our DFT code's and VASP's mean charges of an element differed by 0.01 e in the median, and by about 0.3 e at most, in perchlorates, where our DFT code's match a calculation with all the electrons."}, "notes": ["A Bader charge is not an oxidation state: in a salt it's usually smaller, and in an alloy it also counts how the atoms share the space.", "Our own script averages the atoms' charges, and gives any maximum of the density on a bond between two like atoms of a non-metal or metalloid to those atoms.", "Electrons between the atoms, as in an electride, count as an atom's unless the density has a maximum there.", "The values leave out spin–orbit coupling.", "The remaining notes are on the crystal's structure and ground state.", "r²SCAN can give a metal moments that are too large, or that the real one lacks, and can choose the wrong order."], "caution": "The crystal's structure or ground state is in some doubt; see the notes after the results.", "values": {"mean_charges_e": {"Sc": 1.59, "Hf": 1.55, "Ag": -0.78}, "mean_basin_volumes_Å3": {"Sc": 11.3, "Hf": 15.2, "Ag": 21.1}}, "structure": {"cell": {"a": 3.523, "c": 8.917}, "sites": [["Sc", "1a", 0, 0, 0], ["Hf", "1d", 0.5, 0.5, 0.5], ["Ag", "2g", 0, 0, 0.3303], ["Ag", "2h", 0.5, 0.5, 0.168]], "relaxed_in": "r²SCAN", "starting_structure": "a calculated one from the Open Quantum Materials Database"}, "ground_state": {"method": "r²SCAN", "program": "our DFT code", "energy_above_hull_meV_per_atom": 37, "magnetic_order": "antiferromagnetic", "kind_of_order_is_decided_in_this_method": false}, "notes_on_the_results": {"notes": ["The remaining notes are on the crystal's structure and ground state.", "The magnetic order is undecided, since the lowest states are too close to rank with confidence."]}, "run_times": {"this_property": ["Our DFT code, r²SCAN single point with Bader charges (12 atoms, 392 k-points, spin-polarised): 43 s on 16 vCPUs (AMD EPYC)."]}}